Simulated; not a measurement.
{"formula": "TlBiP2S6", "space_group": "P2_1", "property": "piezoelectric response", "method": {"name": "r²SCAN, from the Berry phases and stresses of strained cells, the Born charges and the vibrations at Γ, at 0 K", "program": "dft", "known_error": "In our tests of r²SCAN on three crystals like wurtzite, d₃₃ was 2 to 20% from the measured one, and a soft crystal's coefficients, or those whose electrons' and atoms' parts largely cancel, can be much further off."}, "notes": ["The coefficients are the independent ones of one domain, in Voigt's notation, with x along a and y in the plane of a and b. e is for a held strain, and d for a free crystal. Both change sign in the inverted crystal.", "The values leave out spin–orbit coupling.", "The remaining notes are on the crystal's structure and ground state.", "Without spin–orbit coupling, the gap in r²SCAN of a compound of Pb, Bi or Po can be far wider than the real one, as it is in PbTe and Bi₂Te₃.", "With spin–orbit coupling a gap in r²SCAN is usually too narrow, so it needn't be nearer the real one than the gap without."], "values": {"largest_longitudinal_e_C_per_m2": 1.13, "largest_longitudinal_d_pC_per_N": 74.7, "largest_shear_d_pC_per_N": 85.1, "size_of_hydrostatic_d_pC_per_N": 49.8, "largest_longitudinal_g_mV_m_per_N": 289, "largest_thickness_coupling_k2_percent": 26.1, "largest_shear_thickness_coupling_k2_percent": 17.3, "largest_clamped_film_e31f_C_per_m2": 0.65, "largest_harvesting_figure_GPa": 2.0, "e_C_per_m2": {"e14": -0.09, "e16": 0.45, "e21": 0.65, "e22": 1.13, "e23": 0.21, "e25": -0.03, "e34": 0.02, "e36": 0.15}, "d_pC_per_N": {"d14": -11.0, "d16": 48.0, "d21": 10.2, "d22": 74.7, "d23": -35.0, "d25": 3.0, "d34": 0.0, "d36": 15.4}, "elastic_constants_GPa": {"C11": 37.0, "C12": 10.4, "C13": 14.4, "C22": 20.8, "C23": 15.1, "C33": 30.5, "C44": 14.9, "C55": 10.5, "C66": 9.8, "C15": 0.8, "C25": 0.8, "C35": 3.8, "C46": 1.5}}, "structure": {"cell": {"a": 6.684, "b": 7.519, "c": 9.936, "beta": 91.58}, "sites": [["Tl", "2a", 0.1944, 0, 0.0021], ["Bi", "2a", 0.2924, 0.2601, 0.4838], ["P", "2a", 0.1895, 0.7151, 0.3272], ["P", "2a", 0.3004, 0.4904, 0.2006], ["S", "2a", 0.071, 0.3017, 0.7521], ["S", "2a", 0.0903, 0.3001, 0.2304], ["S", "2a", 0.1546, 0.601, 0.5143], ["S", "2a", 0.3309, 0.5732, 0.0143], ["S", "2a", 0.411, 0.9034, 0.328], ["S", "2a", 0.4473, 0.9111, 0.692]], "relaxed_in": "r²SCAN", "starting_structure": "a measured one from the Crystallography Open Database"}, "ground_state": {"method": "r²SCAN", "program": "dft", "energy_above_hull_meV_per_atom": 0, "magnetic_order": "none"}, "notes_on_the_results": {"notes": ["The longitudinal e is largest in size along b, at +1.13 C/m². Of that, +0.04 comes from the electrons with the atoms held, and +1.09 from the atoms' shifts.", "A plate's most nearly longitudinal thickness vibration has a coupling k² of up to 26.1%, with the plate's normal along b. Along it, the static permittivity with the cell held is 19.7, and the stiffness against stretching is 21 GPa. A shear thickness vibration's k² is up to 17.3%, with the normal along (x, y, z) = (0.13, 0.84, 0.52). Its motion is along (x, y, z) = (−0.09, −0.65, 0.76), with an e of 0.48 C/m² in size and a stiffness at zero field of 6.0 GPa. The static permittivity along that normal is 20.8.", "In a film that its substrate holds in the plane, the transverse coefficient e₃₁,f, which is the charge on its faces for a stretch in the plane, is up to 0.65 C/m² in size, with the film's normal along (x, y, z) = (0.08, 0.60, 0.80). With that normal, e₃₁,f is +0.65 C/m² for a stretch along (x, y, z) = (0.18, 0.78, −0.60), against +0.33 for one across that. Of the +0.65, +0.11 comes from the electrons with the atoms held, and +0.54 from the atoms' shifts. The harvesting figure e₃₁,f²/ε is up to 2.0 GPa, with the normal along (x, y, z) = (0.05, 0.59, 0.81), where the film's relative permittivity is 23.6.", "In size, the largest longitudinal d is 74.7 pC/N, along b. The largest voltage coefficient g of a plate with electrodes on its faces, which is d over the free crystal's permittivity, both along its normal, is 289 mV m/N, along b. The largest shear coefficient of any cut is 85.1 pC/N in size, with the field along (x, y, z) = (0.00, 0.82, 0.58), and the shear in a plane that contains the field. The hydrostatic coefficient, which is the polarisation that an equal pressure on all sides gives, is 49.8 pC/N in size. The least principal strain coefficient for a field along the polar axis is too unsure to count as a result, since a small error in the forces would change it by more than a quarter. The smaller entries of d are as uncertain, though the largest is firm.", "Those oversensitive figures came out as follows: the least principal strain coefficient −35.1 pC/N."]}, "run_times": {"this_property": ["r²SCAN DFPT Γ-point phonons, permittivity and Born charges with their ground state (20 atoms, 36 k-points, further k-points of its own for the field's response): 2.7 min on 16 vCPUs (Intel Xeon).", "r²SCAN DFPT Γ-point phonons with their ground state (20 atoms, 120 k-points): 5.7 min on 16 vCPUs (Intel Xeon).", "r²SCAN single point with Berry-phase polarisation, 5 runs (20 atoms, 48 k-points): 48 to 50 s each on 4 vCPUs (Intel Xeon), summing to 4.1 min.", "r²SCAN single point with Berry-phase polarisation, 4 runs (20 atoms, 48 k-points): 7 to 28 s each on 16 vCPUs, summing to 56 s.", "Together these used 2.8 vCPU-hours."]}}